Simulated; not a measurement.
{"material": "an amorphous solid of 12.2% Sc₂O₃, 22.0% Al₂O₃, 65.8% SiO₂ by moles", "nominal_atomic_percent": {"Al": 11.94, "O": 63.57, "Sc": 6.61, "Si": 17.87}, "how_its_cells_were_made": "The learned potential PET-MAD-S 1.6 cooled 6 melts of about 99 atoms (starting temperature 3700 to 4200 K) at 81 to 93 K/ps, with its pressure corrected to DFT's, to 45% of their starting temperature, and then to 300 K in a few ps. VASP, in r²SCAN+rVV10 without spin, then relaxed each glass's atoms and volume at 0 K. Springs kept the hot anions from pairing. So fast a quench leaves more disorder than a real glass has, and the composition may really crystallise or unmix.", "cell": "Number 6 of 6. One cell's values scatter about the glass's.", "atoms_in_the_cell": {"Al": 12, "O": 63, "Sc": 6, "Si": 18}, "structure": {"method": "A learned potential's quench, last relaxed in r²SCAN+rVV10 by our DFT code.", "cubic_cell_side_angstrom": 10.921, "positions_angstrom": {"Al": [[10.3, 7.19, 4.53], [8.1, 5.27, 8.44], [8.59, 10.61, 7.58], [6.19, 1.2, 8.85], [3.56, 9.02, 6.83], [7.95, 0.18, 4.71], [9.0, 6.93, 10.36], [2.68, 6.28, 7.73], [3.74, 5.81, 0.03], [0.02, 3.98, 3.08], [3.3, 7.44, 2.67], [10.46, 7.58, 7.71]], "O": [[0.26, 8.75, 10.32], [2.36, 9.54, 5.71], [10.89, 2.39, 3.69], [10.45, 0.3, 2.04], [4.7, 0.57, 9.73], [0.33, 5.49, 4.2], [5.21, 3.02, 8.98], [3.28, 4.1, 0.25], [7.41, 6.1, 1.76], [2.68, 9.06, 3.02], [6.72, 7.66, 5.15], [1.25, 7.44, 8.17], [5.42, 5.76, 0.17], [5.42, 8.95, 9.81], [2.47, 3.92, 4.8], [6.97, 1.59, 4.89], [9.09, 2.24, 0.9], [4.99, 4.85, 4.69], [6.38, 9.15, 1.45], [7.95, 5.37, 10.28], [10.38, 2.58, 9.04], [5.73, 1.02, 7.19], [3.24, 9.42, 8.55], [2.99, 1.79, 1.06], [9.86, 6.69, 0.89], [4.37, 2.26, 5.18], [7.79, 9.97, 6.12], [6.92, 0.95, 1.43], [8.98, 7.13, 3.37], [0.64, 1.63, 0.11], [6.36, 5.4, 8.17], [9.62, 10.89, 10.48], [3.98, 3.44, 2.73], [4.97, 7.39, 3.18], [9.03, 1.3, 7.23], [8.82, 3.99, 7.54], [6.12, 3.47, 6.59], [7.98, 8.3, 10.23], [3.15, 9.75, 0.12], [2.89, 6.97, 1.05], [1.35, 0.1, 3.77], [2.77, 6.5, 4.16], [0.75, 0.15, 8.91], [0.45, 8.46, 4.12], [9.66, 0.21, 4.54], [9.91, 7.28, 6.15], [1.62, 5.43, 6.51], [9.43, 6.53, 8.7], [7.27, 10.5, 8.8], [6.99, 8.17, 7.78], [3.77, 4.59, 7.54], [7.33, 1.93, 9.92], [3.72, 7.26, 6.72], [4.75, 0.05, 2.51], [3.09, 6.38, 9.45], [7.13, 10.13, 3.52], [9.46, 4.59, 2.48], [1.44, 3.96, 2.08], [6.79, 3.59, 0.98], [2.12, 2.38, 8.82], [9.82, 9.41, 8.18], [5.16, 9.41, 6.26], [0.24, 2.88, 6.66]], "Sc": [[2.99, 10.81, 1.9], [2.07, 3.36, 6.86], [4.87, 6.71, 5.08], [2.07, 8.06, 10.04], [6.87, 7.98, 2.96], [3.71, 2.4, 10.07]], "Si": [[9.05, 6.07, 2.12], [6.93, 8.93, 9.24], [6.27, 10.58, 2.17], [6.63, 8.79, 6.31], [1.67, 9.46, 4.28], [2.81, 3.32, 1.62], [10.13, 1.05, 0.67], [7.5, 2.18, 0.56], [10.77, 0.81, 3.57], [1.8, 5.45, 4.89], [5.86, 2.02, 5.94], [6.82, 5.14, 0.54], [10.59, 10.0, 9.53], [4.17, 9.95, 9.78], [4.07, 3.61, 4.32], [0.75, 1.71, 9.41], [5.36, 4.2, 7.82], [9.77, 2.71, 7.52]]}}, "density": {"method": "The volume that VASP's r²SCAN+rVV10 gave after the learned potential's quench.", "known_error": "It was 4% from the measured density (root mean square) in 45 oxide glasses and dense films.", "g_per_cm3": 2.69}, "thermal_conductivity": {"method": "Calculated by the harmonic theory of Allen and Feldman, in r²SCAN+rVV10 without spin, by our plane-wave PAW DFT code. That relaxed the cell's atoms again at its volume, to 0.003 eV/Å, and found its force constants by perturbation theory, at 500 eV and Γ. They were interpolated to 4×4×4 wavevectors, with the long-ranged forces of the Born charges. A mode's diffusivity sums its couplings to the others by the heat flux, and we gave that sum's delta function a Gaussian's standard deviation of 1.4 meV, which is four spacings of the lower half of the modes. The modes have Bose–Einstein statistics, and the structure is frozen at every temperature. Anharmonicity, the long free paths of sound waves, any electrons' heat and a film's interfaces are left out.", "known_error": "It usually reads low, and it failed its check on films. For about 55 bulk oxide glasses at room temperature, it gave a median 0.8 of the measured value, and 0.65 to 1.1 for eight in ten. About a quarter of those were measured as diffusivities, which we multiplied by our own heat capacities. For 19 oxide and nitride films the median was 0.8 too, but that range was 0.5 to 1.6, and it predicted the changes between one laboratory's films no better than assuming none. In–Zn and In–Ga–Zn oxides read 0.45 to 0.75, and no oxide of Hf or Zr could be checked. Other temperatures are nearly unchecked, and the cold values can be much lower still, as Si₃N₄'s was at 100 K.", "at_300_k_w_per_m_k": 0.935, "along_x_y_and_z_at_300_k_w_per_m_k": [0.943, 0.909, 0.953], "by_temperature_w_per_m_k": {"100 K": 0.453, "150 K": 0.639, "200 K": 0.771, "250 K": 0.865, "300 K": 0.935, "400 K": 1.03, "500 K": 1.09, "600 K": 1.12}}, "dielectric_response": {"method": "Perturbation theory in r²SCAN+rVV10 by our DFT code, on a shifted 2×2×2 mesh, with the ions' part from the harmonic modes at Γ. One soft mode can dominate that part in a cell.", "known_error": "These weren't themselves checked against measurements. In 356 oxide cells both constants were a median 2% above those of a method in VASP, whose static constant erred by about 25% against measured oxides. That one was 1.6 to 1.8 times too high for five of nine films with much La or Zr, and only 0.4 to 0.6 of the four highest measured constants, those of Nb₂O₅, SrTa₂O₆, LaLuO₃ and a bismuth borate.", "electronic_dielectric_constant": 2.59, "static_dielectric_constant": 6.33, "mean_born_charges_e": {"Al": 2.77, "O": -1.75, "Sc": 3.33, "Si": 3.17}}, "run_times": ["r²SCAN+rVV10 relaxation, perturbation theory with a field and Allen–Feldman sums in our DFT code (99 atoms): 404 s on 16 vCPUs (AMD EPYC)."]}